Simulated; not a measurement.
{"formula": "RbTl2ScBr6", "space_group": "R-3", "property": "orbital make-up of the electronic states", "method": {"name": "r²SCAN+rVV10, with Löwdin's projections of the states", "program": "our DFT code", "known_error": "In our tests on 61 crystals, our DFT code and VASP agreed within 0.05 eV on a centre and 1 point on a share nine times in ten, but another choice of orbitals often changes a share by 10 to 60% of itself, and typically moves a centre by 0.1 eV, or by 0.3 for an early metal's d and 0.7 for a metal's p."}, "notes": ["Our DFT code projects the states on free atoms' orbitals, made orthogonal by Löwdin's method, and our own script averages over energy, so counts and shares are approximate.", "A shell's centre is the mean energy of the middle 80% of its filled states, over all its element's atoms, and its marks are the means around their 10% and 90% points. Its count includes its share of the bonds, so a formally empty shell has one too.", "Energies are from the valence-band top, and states are counted down to −17 eV. A shell may have gaps between its marks, so its centre is a mean and needn't be a level. Weight in a distant band can pull a mark far out, and the centre too.", "The shares of the highest filled and the lowest empty state are means over any states that are degenerate with them. Those within 0.3 eV can differ, since a flatter band nearby can outweigh that state.", "The rest of the states lies in shells that aren't named, such as most elements' outer s, or in no orbital, as between the atoms. Most metals' empty p shells aren't projected on, so their neighbours' counts and shares take in part of that weight.", "The d shell of Sc is wide enough to take in part of the neighbours' states, so its weight in the filled states can be too high.", "These states are calculated without spin–orbit coupling, which would split Br 4p, Rb 4p and Tl 6p.", "The remaining notes are on the crystal's structure and ground state.", "The gap of a halide in r²SCAN+rVV10 is typically 25 to 35% too narrow, by our tests."], "structure": {"cell": {"a": 8.385, "c": 17.606}, "sites": [["Rb", "3a", 0, 0, 0], ["Tl", "6c", 0, 0, 0.269], ["Sc", "3b", 0, 0, 0.5], ["Br", "18f", 0.0306, 0.2711, 0.5871]], "relaxed_in": "r²SCAN+rVV10", "starting_structure": "a calculated one from the Alexandria database"}, "values": {"filled_shells": {"Rb 4p": {"electrons_per_atom": 6.0, "centre_eV": -9.37, "lower_mark_eV": -9.4, "upper_mark_eV": -9.3}, "Tl 6s": {"electrons_per_atom": 2.0, "centre_eV": -3.32, "lower_mark_eV": -4.3, "upper_mark_eV": -0.3}, "Tl 6p": {"electrons_per_atom": 0.8, "centre_eV": null, "lower_mark_eV": null, "upper_mark_eV": -0.8}, "Sc 3d": {"electrons_per_atom": 1.5, "centre_eV": null, "lower_mark_eV": null, "upper_mark_eV": -1.2}, "Br 4p": {"electrons_per_atom": 5.5, "centre_eV": -1.41, "lower_mark_eV": -2.7, "upper_mark_eV": -0.4}}, "shares_within_0.3_eV_of_the_valence_band_top_percent": {"Br 4p": 80, "Tl 6s": 17, "Tl 6p": 2, "Sc 3d": 1, "the rest": 1}, "shares_within_0.3_eV_of_the_conduction_band_bottom_percent": {"Sc 3d": 84, "Br 4p": 8, "Tl 6p": 5, "the rest": 3}, "shares_of_the_highest_filled_state_percent": {"Br 4p": 79, "Tl 6s": 17, "Sc 3d": 2, "Tl 6p": 2, "the rest": 1}, "shares_of_the_lowest_empty_state_percent": {"Sc 3d": 84, "Tl 6p": 10, "Br 4p": 3, "the rest": 3}}, "ground_state": {"method": "r²SCAN+rVV10", "program": "our DFT code", "energy_above_hull_meV_per_atom": 45, "magnetic_order": "none"}, "notes_on_the_results": {"notes": ["Part of Tl 6p lies far down, among the s bands, which pull its lower mark down to −13.7 eV, and can pull its centre too, which comes out at −3.56 eV, so neither is given as a value.", "Part of Sc 3d lies far down, among the s bands, which pull its lower mark down to −9.0 eV, and can pull its centre too, which comes out at −2.16 eV, so neither is given as a value.", "The highest energy at which Rb 4p holds most of the states is −9.33 eV, and the next band begins 4.85 eV above that.", "The remaining notes are on the crystal's structure and ground state.", "The crystal's relaxation began in space group R3 with 10 atoms in the primitive cell, and ended within 0.03 Å of the higher symmetry of space group R-3."]}, "run_times": {"this_property": ["Our DFT code, r²SCAN+rVV10 single point with density of states (10 atoms, 4×4×4 k-mesh, 9×9×9 k-mesh for the density of states): 29 s on 16 vCPUs (Intel Xeon)."]}}